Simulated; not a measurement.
{"formula": "Ni2Pd", "space_group": "Pnma", "property": "electric field gradients and quadrupole couplings", "method": {"name": "r²SCAN", "program": "our DFT code", "known_error": "In our tests on 74 crystals, none a known magnet or with a U, 83 quadrupole couplings lay typically 10% from the measured ones, but small ones can be far off, and in four salts with nearly degenerate d orbitals Fe's Mössbauer splittings were mostly 1.6 to 3 times too large."}, "notes": ["The gradients are for atoms at rest. Vzz is the tensor's principal value of largest size. A coupling is the size of eQVzz/h, for the isotope's tabulated quadrupole moment Q (Stone, IAEA, INDC(NDS)-0833, 2021). A site's number counts its element's sites in the structure's order.", "The gradient at Pd is what is left of large parts that cancel. In our repeats of gradients over 0.3 × 10²¹ V/m² that passed our other checks, our DFT code's and VASP's sizes differed by over a quarter at 3 of 36 sites of Pd and 12 of 55 of Pt.", "The gradients are those of the magnetic state, whose order, uneven filling of the orbitals or slight distortion can give a site a gradient or an asymmetry that the structure's symmetry forbids. Where it makes a site's atoms differ, the largest is given. An NQR line leaves out the hyperfine field of that order, which would split it.", "The remaining notes are on the crystal's structure and ground state.", "r²SCAN can give a metal moments that are too large, or that the real one lacks, and can choose the wrong order."], "caution": "Some of these results are doubtful; see the notes after them.", "structure": {"cell": {"a": 4.507, "b": 4.226, "c": 7.668}, "sites": [["Ni", "4c", 0.1456, 0.25, 0.0079], ["Ni", "4c", 0.1843, 0.25, 0.325], ["Pd", "4c", 0.146, 0.25, 0.6544]], "relaxed_in": "r²SCAN", "starting_structure": "a calculated one from the Alexandria database"}, "values": {"sites": {"Ni1": {"Vzz_1e21_V_per_m2": 0.68, "asymmetry": 0.93, "Vzz_axis": "at 15° to its shortest bond (to Ni)", "isotope": "61Ni", "quadrupole_coupling_size_MHz": 2.67, "highest_NQR_line_MHz": 1.52}, "Ni2": {"Vzz_1e21_V_per_m2": 1.95, "asymmetry": 0.05, "Vzz_axis": "at 15° to its shortest bond (to Ni)", "isotope": "61Ni", "quadrupole_coupling_size_MHz": 7.65, "highest_NQR_line_MHz": 3.83}, "Pd": {"Vzz_1e21_V_per_m2": -0.72, "asymmetry": 0.89, "isotope": "105Pd", "quadrupole_coupling_size_MHz": 11.5, "highest_NQR_line_MHz": 3.09}}}, "ground_state": {"method": "r²SCAN", "program": "our DFT code", "energy_above_hull_meV_per_atom": 77, "magnetic_order": "ferromagnetic"}, "notes_on_the_results": {"notes": ["By Löwdin's projections, Ni1's d orbitals hold 8.78 electrons, and dxy + dx²−y² − (dxz + dyz)/2 − dz² is +0.03, with z along the axis of Vzz; Ni2's d orbitals hold 8.76 electrons, and dxy + dx²−y² − (dxz + dyz)/2 − dz² is +0.07, with z along the axis of Vzz. These counts move charge from anions to cations, so they compare only between sites with like neighbours, and to about 0.03 electron. A positive imbalance makes Vzz more positive, but uneven p orbitals, which aren't counted, often outweigh it.", "The gradient at Ni1 and Ni2 is less sure than the known error says. In our repeats of gradients over 0.3 × 10²¹ V/m² that passed our other checks, our DFT code's and VASP's sizes differed by over a quarter at 17 of 48 sites of Ni and 12 of 44 of Ir, against 4% of all others.", "At Pd, a coarser mesh of k-points may change the gradient by up to a quarter, or by 0.04 × 10²¹ V/m² where it is small.", "Where the asymmetry is near 1, Vzz's sign and axis say little.", "The remaining notes are on the crystal's structure and ground state.", "Another structure of this formula, one from Alexandria in space group I4/mmm, lies 30 meV per atom below the crystal."]}, "run_times": {"this_property": ["Our DFT code, r²SCAN single point with electric field gradients, 2 runs (12 atoms, spin-polarised): 82 s (630 k-points) and 2.9 min (1,274 k-points) on 16 vCPUs (Intel Xeon).", "Our DFT code, r²SCAN single point (12 atoms, 630 k-points, spin-polarised): 1.8 min on 16 vCPUs (Intel Xeon).", "Together these used 98 vCPU-minutes."]}}